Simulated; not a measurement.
{"formula": "SbBO3", "space_group": "Cc", "property": "one free layer's structure and bands, and the energy to peel it off the crystal", "method": {"name": "r²SCAN+rVV10", "program": "dft", "known_error": "In our tests its exfoliation energies lay within the wide scatter of measurements for three crystals and 35% under the one measurement for a fourth, the gaps of 11 monolayers were on average a fifth narrower than tunnelling spectra give on a substrate (which itself narrows them), and the ionisation energies of three dichalcogenides were within 0.15 eV of the usual values on a substrate, so that with the narrow gaps their affinities came out 0.4 to 0.6 eV too large, while wide-gap BN's ionisation energy was 1.5 eV too small."}, "notes": ["Energies are for each Å² that the layer has in the crystal.", "A layer's two faces differ, and the crystal's layers all point one way, so the free layer's energy includes that of the field across it, which the crystal lacks.", "Here k is in the reciprocal vectors of the layer's cell.", "The layer is polar, so its ionisation energies and affinities are for its lower face and then its upper one, by the heights in its structure.", "The layer's values leave out spin–orbit coupling, which can narrow a gap by several tenths of an eV, and move its edges, where they have Sb states.", "The shortest contact between the crystal's layers is B–O.", "The layer was relaxed with about 14 Å of vacuum between its images, keeping its symmetry, and wasn't tested for distortions or unstable vibrations. Its cell is converged to about 0.3% by its stress, with any steps made between relaxations in fixed cells.", "The space group and the ground state are the bulk crystal's, as are the sizes of the errors in the later notes, though their warnings about the method hold for the layer too.", "The remaining notes are on the crystal's structure and ground state.", "The gap in r²SCAN+rVV10 is typically 20 to 30% too narrow, by our tests."], "caution": "Some of these results are doubtful; see the notes after them.", "values": {"exfoliation_energy_meV_per_Å2": 28.5, "exfoliation_energy_meV_per_atom": 123, "exfoliation_energy_without_relaxing_the_layer_meV_per_Å2": 45.1, "layer_band_gap_eV": 4.51, "layer_gap_is_direct": null, "layer_least_direct_gap_eV": 4.52, "layer_least_direct_gap_at": "k = (0, 0.5)", "layer_ionisation_energy_eV": [7.96, 5.78], "layer_electron_affinity_eV": [3.45, 1.27], "layer_step_in_vacuum_level_eV": 2.18, "layer_magnetic_order": "none", "layer_thickness_between_outermost_nuclei_Å": 1.04, "layer_strain_when_freed_percent": {"least": -3.4, "greatest": -1.2}, "layer_spacing_in_the_crystal_Å": 3.18, "shortest_contact_between_layers_Å": 2.94}, "structure": {"free_layer": {"layer_group_in_its_standard_setting": "p1", "cell": {"a": 4.838, "b": 4.909, "gamma": 120.12}, "columns": ["element", "x", "y", "height_Å"], "atoms": [["Sb", 0.1772, 0.2892, 0.518], ["B", 0.49, 0.9479, -0.45], ["O", 0.4667, 0.6583, -0.518], ["O", 0.2188, 0.9714, -0.475], ["O", 0.78, 0.2176, -0.291]], "relaxed_in": "r²SCAN+rVV10"}, "bulk_crystal": {"cell": {"a": 4.904, "b": 8.783, "c": 6.389, "beta": 96.12}, "sites": [["Sb", "4a", 0, 0.1587, 0], ["B", "4a", 0.0065, 0.473, 0.8324], ["O", "4a", 0.0665, 0.3219, 0.7949], ["O", "4a", 0.1972, 0.4188, 0.2935], ["O", "4a", 0.2555, 0.0073, 0.894]], "relaxed_in": "r²SCAN+rVV10", "starting_structure": "a calculated one from the Alexandria database"}}, "ground_state": {"method": "r²SCAN+rVV10", "program": "dft", "energy_above_hull_meV_per_atom": 93, "magnetic_order": "none"}, "notes_on_the_results": {"notes": ["The layer changes its shape when it's freed, with atoms moving by up to 0.5 Å.", "The layer's gap comes out indirect, with its valence top at a point near k = (0.18, −0.59) and its conduction bottom at k = (0, 0.5), but by under 0.1 eV, too little for the method to settle.", "The layer's gap in HSE06 isn't given, since that is set up only for a layer with a gap of its own whose two faces' vacuum levels differ by under 0.5 eV.", "In the DFT code's r²SCAN+rVV10, with no dipole correction, the layer's gap is 4.55 eV with spin–orbit coupling and 4.57 eV without. Without the dipole correction, the field of the layer's images can move both these results, so neither can be set against the 4.51 eV that it has with that correction.", "The gap with spin–orbit coupling isn't given as a value, since its run lacks a dipole correction.", "The remaining notes are on the crystal's structure and ground state.", "Another structure of this formula, one built by analogy with a form of BiBO₃, in space group P2_1/c, lies 59 meV per atom below the crystal."]}, "run_times": {"this_property": ["r²SCAN+rVV10 single point, 6 runs: from 9 s (5 atoms, 25 k-points, cell with vacuum) to 14 s (10 atoms, 5×5×5 k-mesh) on 4 vCPUs (AMD EPYC), summing to 65 s.", "r²SCAN+rVV10 relaxation in a fixed cell, 6 runs (5 atoms, 25 k-points, cell with vacuum): from 12 s (5 steps) to 28 s (9 steps) on 4 vCPUs (AMD EPYC), summing to 1.8 min.", "r²SCAN+rVV10 single point with band energies, 2 runs (5 atoms, 25 k-points, bands at 132 k-points, cell with vacuum): 10 to 11 s each on 16 vCPUs (AMD EPYC).", "r²SCAN+rVV10 single point with band energies, 4 runs (5 atoms, 25 k-points, cell with vacuum): from 12 s (bands at 30 k-points) to 19 s (bands at 37 k-points) on 4 vCPUs (AMD EPYC), summing to 62 s.", "r²SCAN+rVV10+SOC single point with band energies (5 atoms, 24 k-points, bands at 14 k-points, cell with vacuum): 10 s on 16 vCPUs (AMD EPYC).", "Together these used 24 vCPU-minutes."]}}